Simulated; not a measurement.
{"formula": "Ba2Ag2CoO2Se2", "space_group": "I4/mmm", "property": "refractive index and optical absorption", "method": {"name": "r²SCAN by independent particles, moved to HSE06's gap, without excitons, local fields, phonons or spin–orbit coupling", "program": "dft", "known_error": "We have no test on magnets, and in our tests on 54 other crystals with direct gaps over 1.2 eV, it missed the refractive index measured below the gap by 3% on average."}, "notes": ["In a magnet one shift for all transitions is crude, and those within an ion's own shell, which colour many such crystals, are missing. Its magnetic order, with its orbitals, has less symmetry than the given structure, and so adds to any difference between polarisations. Domains, or warmth, would average that part out.", "The onsets share the error of HSE06's gap. In our tests on 44 magnetic insulators of 3d metals, HSE06 missed the measured gap, mostly an edge of absorption, by 0.7 eV on average, and was usually too wide.", "The remaining notes are on the crystal's structure and ground state.", "r²SCAN can choose the wrong magnetic order, or give one to a crystal that really has none."], "caution": "Some of these results are doubtful; see the notes after them.", "structure": {"cell": {"a": 4.169, "c": 20.763}, "sites": [["Ag", "4d", 0, 0.5, 0.25], ["Ba", "4e", 0, 0, 0.4133], ["Co", "2a", 0, 0, 0], ["O", "4c", 0, 0.5, 0], ["Se", "4e", 0, 0, 0.1625]], "relaxed_in": "r²SCAN", "starting_structure": "a measured one from the Crystallography Open Database"}, "values": {"refractive_index_at_long_wavelengths": 2.52, "electronic_permittivity": 6.37, "refractive_index_at_589_nm": 2.76, "refractive_index_at_589_nm_by_polarisation": {"across c": 2.68, "along c": 2.93}, "birefringence_at_long_wavelengths": 0.148, "birefringence_at_589_nm": 0.253, "abbe_number": null, "onset_of_direct_absorption_at_1_per_μm_eV": 1.95, "onset_above_band_gap_eV": 0.05, "onset_of_direct_absorption_at_10_per_μm_eV": 2.99, "direct_absorption_at_589_nm_per_μm": 1.8, "efficiency_of_an_ideal_solar_cell_0.5_μm_thick_by_direct_absorption_percent": 21.1}, "ground_state": {"method": "r²SCAN", "program": "dft", "energy_above_hull_meV_per_atom": 60, "magnetic_order": "antiferromagnetic"}, "notes_on_the_results": {"notes": ["Every transition is moved up by 0.69 eV, which makes the least direct gap 1.89 eV, as in HSE06. That is also its band gap. The spectrum's run in the DFT code moved the transitions up by 0.55 eV, and our own script moved them from there to HSE06's direct gap, keeping their dipoles and finding the change in ε₁ by the Kramers–Kronig relation.", "The transition across r²SCAN's least direct gap is allowed: its Kane energy 2|p|²/m is 1.1 eV, as a mean over polarisations (1.6 across c and 0.00 along c). That is summed over the 2 transitions within about 0.03 eV of the lowest.", "Some polarisation reaches 1 per μm at 1.92 eV, and at 2.34 eV all of them do, a spread of 0.43 eV. By axis, it is first reached at 1.92 eV across c and 2.34 eV along c.", "Up to 9 eV, the mean ε₂, smoothed, has peaks of 6.2 at 3.7 eV, 7.5 at 6.4 eV and 6.8 at 8.1 eV.", "Light of 589 nm lies above the direct gap, so the index there is the real part of a complex one, which we haven't tested and which can change fast with the wavelength. The mean index rises by 0.1294 from 656 to 486 nm, for an Abbe number of 13.6, which doesn't count, since the crystal absorbs at or near those wavelengths.", "The mean indices, the absorption, its onsets and the efficiency are from n and k averaged over the three principal polarisations, whose permittivities are the eigenvalues of the complex tensor. The electronic permittivity is the mean of those eigenvalues in the static limit, and so needn't be the mean index squared. At 589 nm the three polarisations have indices of 2.67, 2.69 and 2.93, and coefficients 4πk/λ of 2.6, 2.7 and 0.09 per μm. Where the polarisations differ much, a real film or powder can be far from their mean, depending on its grains' size and orientation.", "Sunlight (AM1.5G) offers 17.1 mA/cm² above the band gap of 1.89 eV, of which a film 500 nm thick on a mirror, with no reflection at its front, absorbs 14.4. With only the radiative loss of a perfect absorber with that gap, a film's efficiency would be 21.1%.", "The order of its spins splits polarisations that the given structure makes alike, so the spread of the onsets is unsure, and the birefringence may owe something to that order.", "The remaining notes are on the crystal's structure and ground state.", "In its magnetic order, a distortion strains the crystal by up to 0.6%, which is averaged out in the structure that is given.", "Without a U, the gap in r²SCAN of a compound with moments on an open d shell can be several times too narrow."]}, "run_times": {"this_property": ["HSE06 single point with band energies, 2 runs (18 atoms, 20 k-points, bands at 2 k-points, spin-polarised): 3.5 to 9.2 min each on 16 vCPUs.", "PBEsol+U single point (18 atoms, 15 k-points, spin-polarised): 43 s on 4 vCPUs (Intel Xeon).", "PBEsol+U single point (18 atoms, 15 k-points, spin-polarised): 22 s on 16 vCPUs (Intel Xeon).", "PBEsol+U search for the lowest filling of the orbitals (18 atoms, 15 k-points, spin-polarised, light settings): 2.4 min on 4 vCPUs (Intel Xeon).", "r²SCAN single point with independent-particle optics, 2 runs (18 atoms, 120 k-points, spin-polarised): 38 s (1 k-point for the optics, 56 empty bands) and 18 min (100 empty bands) on 16 vCPUs.", "Together these used 8.7 vCPU-hours.", "Of these, the runs added for an absorption spectrum used 5.0 vCPU-hours."]}}